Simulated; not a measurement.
{"formula": "Co2RhCl8", "space_group": "C2/m", "property": "band gap", "method": {"name": "HSE06, without phonons or spin–orbit coupling", "program": "dft", "known_error": "In our tests on 44 magnetic insulators of 3d metals, HSE06 missed the measured gap, mostly an edge of absorption, by 0.7 eV on average, and was usually too wide."}, "notes": ["Whether the gap is direct is judged in the zone of the magnetic cell, which is twice as large as the crystal's primitive cell and folds its bands.", "HSE06 can hold up moments and open a false gap in a compound that is really a metal, as many with one d electron or a mixed valence are.", "An atomic sphere holds only a third to three quarters of a 4d or 5d ion's spin.", "The remaining notes are on the crystal's structure and ground state.", "r²SCAN+U+rVV10 can choose the wrong magnetic order, or give one to a crystal that really has none.", "With a U, an order of the d orbitals can distort a crystal far more than it really does."], "caution": "The crystal's structure or ground state is in some doubt; see the notes after the results.", "structure": {"cell": {"a": 11.144, "b": 7.034, "c": 6.084, "beta": 91.33}, "sites": [["Co", "4h", 0, -0.264, 0.5], ["Rh", "2a", 0, 0, 0], ["Cl", "4i", 0.1177, 0, 0.685], ["Cl", "4i", 0.3728, 0, 0.348], ["Cl", "8j", 0.1162, 0.2335, 0.1672]], "relaxed_in": "r²SCAN+U+rVV10 (U = 2.3 eV on Co)", "starting_structure": "a calculated one from the Alexandria database"}, "values": {"band_gap_eV": 0.56, "gap_type": "indirect", "least_direct_gap_eV": 0.61, "sizes_of_the_largest_moments_within_atomic_spheres_μB": {"Co": 2.66, "Rh": 0.53}}, "ground_state": {"method": "r²SCAN+U+rVV10", "program": "dft", "energy_above_hull_meV_per_atom": 38, "band_gap_eV": 0.0, "magnetic_order": "antiferromagnetic", "kind_of_order_is_decided_in_this_method": false}, "notes_on_the_results": {"notes": ["The structure was relaxed as a metal's, since r²SCAN+U+rVV10 leaves it no gap.", "The remaining notes are on the crystal's structure and ground state.", "The magnetic order is undecided, since the lowest states are too close to rank with confidence.", "The crystal comes out as a metal with its U, which suits insulators: a U favours moments, and an order of charges or orbitals that would open a gap can be missed.", "The ground state leaves out spin–orbit coupling, which is strong on Rh, and can change or remove the moments, and with them the order and any gap."]}, "run_times": {"this_property": ["HSE06 single point with band energies, 3 runs (22 atoms, 32 k-points, spin-polarised): from 58 s (bands at 8 k-points) to 2.9 min (bands at 7 k-points) on 32 vCPUs, summing to 5.2 min.", "PBEsol+U single point, 2 runs (22 atoms, 6 k-points, spin-polarised): 11 to 17 s each on 4 vCPUs (Intel Xeon).", "PBEsol+U search for the lowest filling of the orbitals (22 atoms, 6 k-points, spin-polarised, light settings): 9.1 min on 4 vCPUs (Intel Xeon).", "Together these used 3.4 vCPU-hours."]}}